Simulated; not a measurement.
{"formula": "MgCr2S4", "space_group": "P-3m1", "property": "electric field gradients and quadrupole couplings", "method": {"name": "r²SCAN+rVV10", "program": "dft", "known_error": "In our tests on 74 crystals, none a known magnet or with a U, 83 quadrupole couplings lay typically 10% from the measured ones, but small ones can be far off, and in four salts with nearly degenerate d orbitals Fe's Mössbauer splittings were mostly 1.6 to 3 times too large."}, "notes": ["The gradients are for atoms at rest. Vzz is the tensor's principal value of largest size. A coupling is the size of eQVzz/h, for the isotope's tabulated quadrupole moment Q (Stone, IAEA, INDC(NDS)-0833, 2021). A site's number counts its element's sites in the structure's order.", "The gradients are those of the magnetic state, whose order, uneven filling of the orbitals or slight distortion can give a site a gradient or an asymmetry that the structure's symmetry forbids. Where it makes a site's atoms differ, the largest is given. An NQR line leaves out the hyperfine field of that order, which would split it.", "The remaining notes are on the crystal's structure and ground state.", "Without a U, the gap in r²SCAN+rVV10 of a compound with moments on an open d shell can be several times too narrow.", "r²SCAN+rVV10 can choose the wrong magnetic order, or give one to a crystal that really has none."], "caution": "The crystal's structure or ground state is in some doubt; see the notes after the results.", "structure": {"cell": {"a": 3.493, "c": 11.562}, "sites": [["Mg", "1a", 0, 0, 0], ["Cr", "2c", 0, 0, 0.2682], ["S", "2d", "1/3", "2/3", 0.1348], ["S", "2d", "1/3", "2/3", 0.6281]], "relaxed_in": "r²SCAN+rVV10", "starting_structure": "a calculated one from the Materials Project"}, "values": {"sites": {"Mg": {"Vzz_1e21_V_per_m2": -0.47, "asymmetry": 0.0, "Vzz_axis": "along c", "isotope": "25Mg", "quadrupole_coupling_size_MHz": 2.24, "highest_NQR_line_MHz": 0.672}, "Cr": {"Vzz_1e21_V_per_m2": -0.36, "asymmetry": 0.0, "isotope": "53Cr", "quadrupole_coupling_size_MHz": 1.29, "highest_NQR_line_MHz": 0.645}, "S1": {"Vzz_1e21_V_per_m2": 1.9, "asymmetry": 0.0, "isotope": "33S", "quadrupole_coupling_size_MHz": 3.18, "highest_NQR_line_MHz": 1.59}, "S2": {"Vzz_1e21_V_per_m2": -4.26, "asymmetry": 0.0, "isotope": "33S", "quadrupole_coupling_size_MHz": 7.15, "highest_NQR_line_MHz": 3.58}}}, "ground_state": {"method": "r²SCAN+rVV10", "program": "dft", "energy_above_hull_meV_per_atom": 89, "magnetic_order": "ferromagnetic", "kind_of_order_is_decided_in_this_method": false}, "notes_on_the_results": {"notes": ["The remaining notes are on the crystal's structure and ground state.", "The crystal lies 89 meV per atom above another structure of this formula, one from the Materials Project in space group Fd-3m.", "The magnetic order is undecided, since the lowest states are too close to rank with confidence.", "The gap depends on the order: in r²SCAN+rVV10 and on the same k-points, another state, with opposed spins and no net moment, has a gap that is 0.06 eV wider."]}, "run_times": {"this_property": ["r²SCAN+rVV10 single point with electric field gradients (7 atoms, 432 k-points, spin-polarised): 28 s on 4 vCPUs (AMD EPYC)."]}}